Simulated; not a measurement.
{"formula": "Zr4GaGe7", "space_group": "I-4m2", "property": "electric field gradients and quadrupole couplings", "method": {"name": "r²SCAN", "program": "dft", "known_error": "In our tests on 74 crystals, 83 quadrupole couplings of various elements lay typically 10% from the measured ones, and within 25% four times in five, though small ones can be far off."}, "notes": ["The gradients are for atoms at rest. Vzz is the tensor's principal value of largest size. A coupling is the size of eQVzz/h, for the isotope's tabulated quadrupole moment Q (Stone, IAEA, INDC(NDS)-0833, 2021). A site's number counts its element's sites in the structure's order."], "structure": {"cell": {"a": 3.796, "c": 30.21}, "sites": [["Zr", "4e", 0, 0, 0.1778], ["Zr", "4f", 0, 0.5, 0.0736], ["Ga", "2a", 0, 0, 0], ["Ge", "2b", 0, 0, 0.5], ["Ge", "2c", 0, 0.5, 0.25], ["Ge", "2d", 0, 0.5, 0.75], ["Ge", "4e", 0, 0, 0.3471], ["Ge", "4f", 0, 0.5, 0.5934]], "relaxed_in": "r²SCAN", "starting_structure": "a calculated one, made by putting other elements into a structure from the Materials Project or the Crystallography Open Database and relaxing it with the learned potential PET-OMat"}, "values": {"sites": {"Zr1": {"Vzz_1e21_V_per_m2": -0.65, "asymmetry": 0.14, "isotope": "91Zr", "quadrupole_coupling_size_MHz": 2.76, "highest_NQR_line_MHz": 0.824}, "Zr2": {"Vzz_1e21_V_per_m2": -1.95, "asymmetry": 0.04, "isotope": "91Zr", "quadrupole_coupling_size_MHz": 8.28, "highest_NQR_line_MHz": 2.48}, "Ga": {"Vzz_1e21_V_per_m2": -5.64, "asymmetry": 0.0, "Vzz_axis": "along c", "isotope": "69Ga", "quadrupole_coupling_size_MHz": 23.3, "highest_NQR_line_MHz": 11.7}, "Ge1": {"Vzz_1e21_V_per_m2": -7.59, "asymmetry": 0.0, "isotope": "73Ge", "quadrupole_coupling_size_MHz": 36.0, "highest_NQR_line_MHz": 6.0}, "Ge2": {"Vzz_1e21_V_per_m2": -12.6, "asymmetry": 0.0, "isotope": "73Ge", "quadrupole_coupling_size_MHz": 59.8, "highest_NQR_line_MHz": 9.97}, "Ge3": {"Vzz_1e21_V_per_m2": -12.9, "asymmetry": 0.0, "isotope": "73Ge", "quadrupole_coupling_size_MHz": 61.3, "highest_NQR_line_MHz": 10.2}, "Ge4": {"Vzz_1e21_V_per_m2": 13.3, "asymmetry": 0.55, "isotope": "73Ge", "quadrupole_coupling_size_MHz": 62.9, "highest_NQR_line_MHz": 10.2}, "Ge5": {"Vzz_1e21_V_per_m2": 15.4, "asymmetry": 0.49, "isotope": "73Ge", "quadrupole_coupling_size_MHz": 72.8, "highest_NQR_line_MHz": 11.9}}}, "ground_state": {"method": "r²SCAN", "program": "dft", "energy_above_hull_meV_per_atom": 0, "magnetic_order": "none"}, "notes_on_the_results": {"notes": ["By Löwdin's projections, Ga's p orbital along the axis of Vzz holds 0.84 electrons, and the two across it 0.65 each on average. These counts move charge from anions to cations, so they compare only between sites with like neighbours, and to about 0.03 electron. In our tests an imbalance of under 0.2 electron followed the gradient poorly.", "At Zr1, Zr2, Ge1, Ge2, Ge3, Ge4 and Ge5, a coarser mesh of k-points may change the gradient by up to a quarter, or by 0.04 × 10²¹ V/m² where it is small."]}, "run_times": {"this_property": ["r²SCAN single point with electric field gradients (12 atoms, 1,152 k-points): 14 s on 16 vCPUs (AMD EPYC).", "r²SCAN single point with electric field gradients (12 atoms, 400 k-points): 37 s on 4 vCPUs (AMD EPYC).", "r²SCAN single point (12 atoms, 400 k-points): 57 s on 4 vCPUs (AMD EPYC).", "Together these used 10 vCPU-minutes."]}}